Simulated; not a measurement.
{"formula": "Rb2CuAuF6", "space_group": "I4/mmm", "property": "effective masses", "method": {"name": "r²SCAN without spin–orbit coupling or phonons, as the bare bands' conductivity masses, averaged over each edge's carriers at 300 K", "program": "The DFT code and BoltzTraP2 26.3.1", "known_error": "We have no test on magnets, whose masses depend strongly on the functional."}, "notes": ["A carrier's mass is the harmonic mean over directions.", "The distance to the next band is the least at one k-point, among the states within 0.1 eV of the edge.", "The masses are averaged over magnetic domains.", "Spin–orbit coupling on its heavy atoms can change the masses markedly.", "The moments are held in their order, which a real crystal may have lost at 300 K. Another order, even of nearly the same energy, can halve or double a heavy mass.", "Values are capped at 50 mₑ. A heavier mass is only rough, and the interpolation's noise can make it far too light.", "The remaining notes are on the crystal's structure and ground state.", "r²SCAN can choose the wrong magnetic order, or give one to a crystal that really has none."], "caution": "Some of these results are doubtful; see the notes after them.", "structure": {"cell": {"a": 5.943, "c": 9.143}, "sites": [["Rb", "4d", 0, 0.5, 0.25], ["Cu", "2a", 0, 0, 0], ["Au", "2b", 0, 0, 0.5], ["F", "4e", 0, 0, 0.2036], ["F", "8h", 0.2487, 0.2487, 0]], "relaxed_in": "r²SCAN", "starting_structure": "a calculated one from the Open Quantum Materials Database"}, "values": {"electron_mass_mₑ": 1.6, "electron_masses_by_direction_mₑ": {"in the ab plane": 1.1, "along c": "over 50"}, "electron_density_of_states_mass_mₑ": 4.0, "effective_density_of_conduction_states_at_300_K_per_cm3": 2e+20, "distance_to_the_next_conduction_band_of_its_spin_eV": 0.33, "hole_mass_mₑ": 1.1, "hole_masses_by_direction_mₑ": {"in the ab plane": 0.93, "along c": 1.9}, "hole_density_of_states_mass_mₑ": 1.1, "effective_density_of_valence_states_at_300_K_per_cm3": 2.9e+19, "distance_to_the_next_valence_band_of_its_spin_eV": 0.62}, "ground_state": {"method": "r²SCAN", "program": "dft", "energy_above_hull_meV_per_atom": 54, "magnetic_order": "antiferromagnetic"}, "notes_on_the_results": {"notes": ["Electrons: 1.07 mₑ in the ab plane and 50 along c, with a harmonic mean of 1.59. Their density-of-states mass, with all bands and valleys, is 4.03 mₑ. At the edge's own wavevector, the next band of its spin lies 0.54 eV higher. Among the states within 0.1 eV of the edge, that vertical distance falls to about 0.33 eV.", "The gap of these bands, 0.72 eV, is well under HSE06's, 2.51, but HSE06 can overstate the gaps of such compounds, so either may be the nearer.", "The magnetic cell is twice as large as the crystal's primitive cell. That folds the bands, so the next band can be the same one, brought from another wavevector.", "The remaining notes are on the crystal's structure and ground state.", "In its magnetic order, a distortion strains the crystal by up to 2.0% and shifts atoms by up to 0.10 Å, which is averaged out in the structure that is given.", "Without a U, the gap in r²SCAN of a compound with moments on an open d shell can be several times too narrow."]}, "run_times": {"this_property": ["r²SCAN single point with band energies, 6 runs (20 atoms, 128 k-points, spin-polarised): from 25 s (bands at 1 k-point) to 77 s (bands at 320 k-points) on 16 vCPUs (Intel Xeon), summing to 5.3 min.", "BoltzTraP2, band interpolation and Boltzmann transport (20 atoms, 8 bands, 494 irreducible k-points): 6 s on 4 vCPUs (Intel Xeon).", "Together these used 85 vCPU-minutes."]}}